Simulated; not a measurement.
{"property": "hyperfine couplings of a paramagnetic defect, as ESR and ENDOR would see them", "host": "monoclinic HfO₂", "formula": "HfO2", "defect": "Cr on a site of Hf", "symbol": "Cr_Hf", "charge": -1, "spin_S": "3/2", "method": "Every coupling is calculated by DFT, and not measured, in the plane-wave PAW program VASP 6.6.1 (a patched build), with the tensors as in Szász, Hornos, Marsman and Gali (Phys. Rev. B 88, 075202). Each is under its method's name: the screened hybrid HSE06; DD-PBE0, an unscreened hybrid with a share of 1/ε∞ = 0.22 of exact exchange (with ε∞ from r²SCAN in our DFT code); the meta-GGA r²SCAN; or the GGA PBEsol. With less exact exchange a trapped carrier tends to spread further. The cell has 144 sites, on r²SCAN's lattice from our DFT code, with the Γ point alone, a cutoff of 400 eV and the PAW files Cr_pv, Hf_sv and O. The starting structure and the spin came from an earlier search over sites, shapes and spins, in r²SCAN and HSE06 in our DFT code. HSE06 relaxed it at that spin, aiming at forces under 0.05 eV/Å. Each method was then made self-consistent at that one structure and spin, from HSE06's orbitals. The contact term includes VASP's perturbative term for the core's polarisation at Cr and O, which VASP finds with a GGA's potential in every method. It leaves out the frozen core's polarisation at Hf. No quadrupole coupling is given for Hf, as the field gradient there depends too much on the PAW file or on spin–orbit coupling. No zero-field splitting is given, since this method can't give one for spins on heavier atoms or on separate anions. The calculation is scalar-relativistic, with no spin–orbit coupling, and so has no g shift and no orbital term. It has no vibrations either. Nuclear spins, moments and abundances are from EasySpin's table, after Stone (IAEA INDC(NDS)-0658 and 0650).", "lab_check": "For transition-metal guests' own nuclei, the method missed its check against 28 measured couplings: HSE06's median error in a coupling's size was 39%, with 8 within 30%. DD-PBE0's was 39%, r²SCAN's 51% and PBEsol's 48%. Even the 16 d³ and d⁵ ions of V to Fe, which have little orbital moment, were all too small in size in HSE06, by 30 to 57%. The 5 d⁷ and d⁸ ions of Co, Ni and Cu, whose orbital term is left out, were all too large, by 15 to 216%. For nuclei other than transition-metal guests' own, the method passed its check against 73 measured couplings of 45 centres: HSE06's median error in a coupling's size was 7%, with 65 within 30%. DD-PBE0's was 7%, r²SCAN's 10% and PBEsol's 19%. HSE06's median error in 16 measured quadrupole couplings' sizes was 8%, and 58 of 71 centres had the point group of their source's model. Signs weren't checked, and many of the measured values were read from abstracts or from others' tables. Another 8 measured centres have no finished calculation.", "known_error": "In tests in HSE06 on a few centres, the largest coupling of the atom with the most spin changed by up to 7% in a cell twice as large (5 centres, in SiC, AlN, Si₃N₄ and HfO₂), by up to 3% with a higher cutoff and finer grids (9 centres), and by under 1% when relaxed further (10). In the first two of those tests, weaker couplings changed by up to 11% and 6%. All of those were at the Γ point. For five more centres in smaller cells of InGaZnO₄, In₂O₃ and ZnO, three of them at a mean-value point, the higher cutoff and finer grids changed none by over 4%. In narrower gaps the spin reaches further, and the errors are larger: for Se⁺ in Si, in PBEsol, 512 sites on a mesh changed the nearest Si's coupling by about 20%, and a weaker one by over a factor of two. Each PAW file was tested on a few small radicals or free ions, against all-electron X2C in PySCF in the same functional, with the coupling's operator by our own code. Each isotope below has VASP's error in a for the worst test with s-like spin, and for the worst with pure p or d spin, whose a comes from polarisation alone, where there was such a test. Those errors are percentages of the all-electron HSE06 value, and a positive one lies on the side away from zero. With p or d spin, much of r²SCAN's and PBEsol's difference from HSE06 in a is this error in the core's treatment, so b and the atoms' spins compare the functionals more fairly. The field gradients weren't tested in that way. Quadrupole couplings of B, Zn, Ga, Ge and In may be somewhat off. Searching 47 defects again, with three times the random moves, found a state that was over 0.1 eV lower at 5 of their 154 stable charges (3%), all in oxides.", "definitions": "Couplings are for H = S·A·I, with the state's whole spin S, and include the sign of the isotope's magnetic moment. The isotropic part a is the contact term. The axial part b is half of the dipolar principal value of largest size, so an axial tensor has a + 2b along its axis and a − b across it. At g = 2, 28.0 MHz splits a line by 1 mT. Vzz is the electric field gradient's principal value of largest size, and η is |Vxx − Vyy|/|Vzz|. In the methods other than HSE06, b and Vzz are from the principal values whose axes lie nearest to HSE06's. An atom's spin is the net spin, in electrons, of all the space that is nearer to it than to any other atom, so a vacancy's is shared among its neighbours. The parts by angular momentum are those within its PAW sphere, which misses much of a diffuse orbital and can take in some of a neighbour's. Places are in Å from the defect's middle. They and the axes are in the Cartesian frame of the primitive cell below. A small v is a vacancy.", "notes": ["Spin lies in the d shell of Cr. Except in high-spin d⁵ and octahedral d³, the missing orbital term can change its couplings by up to a factor of three, or even their sign."], "structure_in_HSE06": {"in_words": "One Cr lies on a 7-fold site of Hf, with 6 O at 1.92 to 2.23 Å.", "atoms_as_element_x_y_z_spin": ["Cr 0.00 0.00 0.00 2.89", "O 1.63 -1.01 0.09 0.02", "O 0.66 0.73 1.67 0.01", "O 1.00 1.52 -0.92 0.01", "O -1.14 -1.45 0.98 0.01", "O -1.64 1.17 0.73 0.01", "O -0.76 -1.32 -1.63 0.01", "O -1.38 1.26 -2.01 0.02"]}, "spin_on_all_atoms_by_element": {"HSE06": {"Cr": 2.89, "Hf": 0.02, "O": 0.09}, "DD-PBE0": {"Cr": 2.88, "Hf": 0.02, "O": 0.1}, "r²SCAN": {"Cr": 2.85, "Hf": 0.03, "O": 0.12}, "PBEsol": {"Cr": 2.81, "Hf": 0.04, "O": 0.15}}, "isotopes": {"⁵³Cr": {"I": "3/2", "γ/2π_MHz/T": -2.411, "Q_barn": -0.15, "natural_abundance_percent": 9.501, "tests_on_radicals": {"with pure d spin": {"all_electron_a_in_HSE06_MHz": 62.9, "VASP's_error_percent": {"HSE06": 1, "r²SCAN": 27, "PBEsol": 7}}}}, "¹⁷O": {"I": "5/2", "γ/2π_MHz/T": -5.774, "Q_barn": -0.0256, "natural_abundance_percent": 0.038, "tests_on_radicals": {"with s-like spin": {"all_electron_a_in_HSE06_MHz": -275, "VASP's_error_percent": {"HSE06": 3, "r²SCAN": 15, "PBEsol": 6}}, "with pure p spin": {"all_electron_a_in_HSE06_MHz": -58.8, "VASP's_error_percent": {"HSE06": 5, "r²SCAN": 69, "PBEsol": 19}}, "VASP's_error_in_b_in_HSE06_percent": 2}}, "¹⁷⁷Hf": {"I": "7/2", "γ/2π_MHz/T": 1.728, "Q_barn": 3.37, "natural_abundance_percent": 18.6, "tests_on_radicals": {"with pure d spin": "none", "with s-like spin": {"all_electron_a_in_HSE06_MHz": 511, "VASP's_error_percent": {"HSE06": 10, "r²SCAN": 10, "PBEsol": 12}}, "VASP's_error_in_b_in_HSE06_percent": -7}}}, "about_the_shells": "No symmetry was imposed on the runs. The approximate point group has those of the crystal's operations that keep the nearby atoms within 0.07 Å (0.2 Å in a flexible network, if its bonds match), and the main spins and their couplings within 15%, in HSE06 or on a mesh if one was run. Spins and tensors are averaged over it, since the supercell and its k-point often have less symmetry than the defect. Where they split like nuclei by more than that, the group found is too low. A shell is the nuclei of one element that lie about as far from the defect's middle and whose principal values match within about 5% of the largest, by symmetry or by chance. Its values are their mean, and its place, neighbours and axis are those of one of them. Only the defect's own atoms, those with the most spin and the most strongly coupled are given, and none that lies nearly as close to the defect's image in the next cell. The values are for one frozen structure, whose spin can be gathered on fewer atoms than ESR finds. A real centre that hops or tunnels between like distortions shows their average, and one on another of the host's sites may differ.", "approximate_point_group": "C1", "shells": [{"nucleus": "⁵³Cr", "count": 1, "role": "the defect's own and the one with the most spin in HSE06", "place_Å": "0.00 0.00 0.00", "neighbours": "6 O at 1.92 to 2.23 Å", "spin_on_each_atom": {"HSE06": 2.891, "DD-PBE0": 2.882, "r²SCAN": 2.848, "PBEsol": 2.81}, "spin_in_its_sphere_in_HSE06": {"s": 0.023, "p": 0.024, "d": 2.843}, "isotropic_a_MHz": {"HSE06": 31.8, "DD-PBE0": 31.5, "r²SCAN": 29.1, "PBEsol": 28.6}, "core's_part_of_a_in_HSE06_MHz": 55.7, "axial_b_MHz": {"HSE06": -1.2, "DD-PBE0": -1.21, "r²SCAN": -1.01, "PBEsol": -1.3}, "principal_values_in_HSE06_MHz": [33.4, 32.5, 29.4], "axis_of_b_in_HSE06": "0.40 -0.50 0.77", "quadrupole_coupling_eQVzz/h_MHz": {"HSE06": 5.13, "DD-PBE0": 5.14, "r²SCAN": 5.15, "PBEsol": 4.98}, "η_in_HSE06": 0.32}, {"nucleus": "¹⁷O", "count": 1, "place_Å": "1.63 -1.01 0.09", "from_the_nearest_atom_with_the_most_spin_Å": 1.92, "neighbours": "1 Cr at 1.92 Å and 2 Hf at 2.02 to 2.11 Å", "spin_on_each_atom": {"HSE06": 0.025, "DD-PBE0": 0.026, "r²SCAN": 0.032, "PBEsol": 0.037}, "spin_in_its_sphere_in_HSE06": {"s": -0.001}, "isotropic_a_MHz": {"HSE06": 3.54, "DD-PBE0": 3.42, "r²SCAN": 1.33, "PBEsol": 3.46}, "core's_part_of_a_in_HSE06_MHz": 0.22, "axial_b_MHz": {"HSE06": 1.83, "DD-PBE0": 1.82, "r²SCAN": 1.67, "PBEsol": 1.95}, "principal_values_in_HSE06_MHz": [7.2, 1.76, 1.68], "axis_of_b_in_HSE06": "0.84 -0.42 0.35", "quadrupole_coupling_eQVzz/h_MHz": {"HSE06": -2.16, "DD-PBE0": -2.15, "r²SCAN": -2.06, "PBEsol": -2.07}, "η_in_HSE06": 0.48}, {"nucleus": "¹⁷⁷Hf", "count": 1, "place_Å": "2.38 -0.36 1.95", "from_the_nearest_atom_with_the_most_spin_Å": 3.09, "neighbours": "7 O at 2.04 to 2.24 Å", "spin_on_each_atom": {"HSE06": 0.002, "DD-PBE0": 0.002, "r²SCAN": 0.003, "PBEsol": 0.004}, "spin_in_its_sphere_in_HSE06": {"d": 0.001}, "isotropic_a_MHz": {"HSE06": 6.33, "DD-PBE0": 6.48, "r²SCAN": 6.53, "PBEsol": 7.99}, "axial_b_MHz": {"HSE06": 0.26, "DD-PBE0": 0.26, "r²SCAN": 0.24, "PBEsol": 0.29}, "principal_values_in_HSE06_MHz": [6.84, 6.24, 5.91], "axis_of_b_in_HSE06": "0.80 -0.14 0.59"}, {"nucleus": "¹⁷O", "count": 1, "place_Å": "0.66 0.73 1.67", "from_the_nearest_atom_with_the_most_spin_Å": 1.94, "neighbours": "1 Cr at 1.94 Å and 2 Hf at 2.04 to 2.05 Å", "spin_on_each_atom": {"HSE06": 0.006, "DD-PBE0": 0.008, "r²SCAN": 0.013, "PBEsol": 0.016}, "spin_in_its_sphere_in_HSE06": {"s": -0.001, "p": -0.011}, "isotropic_a_MHz": {"HSE06": 2.56, "DD-PBE0": 2.42, "r²SCAN": 0.93, "PBEsol": 2.04}, "core's_part_of_a_in_HSE06_MHz": -0.48, "axial_b_MHz": {"HSE06": 2.07, "DD-PBE0": 2.05, "r²SCAN": 1.8, "PBEsol": 2.11}, "principal_values_in_HSE06_MHz": [6.71, 1.25, -0.27], "axis_of_b_in_HSE06": "0.34 0.27 0.90", "quadrupole_coupling_eQVzz/h_MHz": {"HSE06": -1.98, "DD-PBE0": -2.0, "r²SCAN": -1.97, "PBEsol": -2.1}, "η_in_HSE06": 0.84}, {"nucleus": "¹⁷O", "count": 1, "place_Å": "1.00 1.52 -0.92", "from_the_nearest_atom_with_the_most_spin_Å": 2.04, "neighbours": "1 Cr at 2.04 Å and 2 Hf at 2.05 to 2.12 Å", "spin_on_each_atom": {"HSE06": 0.011, "DD-PBE0": 0.012, "r²SCAN": 0.017, "PBEsol": 0.019}, "spin_in_its_sphere_in_HSE06": {"s": -0.002, "p": -0.007}, "isotropic_a_MHz": {"HSE06": 3.77, "DD-PBE0": 3.63, "r²SCAN": 1.71, "PBEsol": 3.6}, "core's_part_of_a_in_HSE06_MHz": -0.24, "axial_b_MHz": {"HSE06": 1.28, "DD-PBE0": 1.28, "r²SCAN": 1.17, "PBEsol": 1.45}, "principal_values_in_HSE06_MHz": [6.33, 3.11, 1.87], "axis_of_b_in_HSE06": "0.40 0.79 -0.46", "quadrupole_coupling_eQVzz/h_MHz": {"HSE06": -2.67, "DD-PBE0": -2.66, "r²SCAN": -2.6, "PBEsol": -2.68}, "η_in_HSE06": 0.45}, {"nucleus": "¹⁷O", "count": 1, "place_Å": "-1.38 1.26 -2.01", "from_the_nearest_atom_with_the_most_spin_Å": 2.75, "neighbours": "3 Hf at 2.07 to 2.12 Å", "spin_on_each_atom": {"HSE06": 0.015, "DD-PBE0": 0.016, "r²SCAN": 0.017, "PBEsol": 0.02}, "spin_in_its_sphere_in_HSE06": {"s": 0.001, "p": 0.009}, "isotropic_a_MHz": {"HSE06": -3.17, "DD-PBE0": -3.22, "r²SCAN": -3.76, "PBEsol": -3.71}, "core's_part_of_a_in_HSE06_MHz": 0.5, "axial_b_MHz": {"HSE06": -1.09, "DD-PBE0": -1.1, "r²SCAN": -1.15, "PBEsol": -1.15}, "principal_values_in_HSE06_MHz": [-5.34, -2.12, -2.05], "axis_of_b_in_HSE06": "0.49 -0.49 0.72", "quadrupole_coupling_eQVzz/h_MHz": {"HSE06": 2.11, "DD-PBE0": 2.08, "r²SCAN": 2.0, "PBEsol": 1.83}, "η_in_HSE06": 0.35}, {"nucleus": "¹⁷⁷Hf", "count": 1, "place_Å": "-0.53 2.23 2.36", "from_the_nearest_atom_with_the_most_spin_Å": 3.29, "neighbours": "7 O at 2.04 to 2.27 Å", "spin_on_each_atom": {"HSE06": 0.004, "DD-PBE0": 0.004, "r²SCAN": 0.005, "PBEsol": 0.007}, "spin_in_its_sphere_in_HSE06": {"d": 0.003}, "isotropic_a_MHz": {"HSE06": 3.9, "DD-PBE0": 4.0, "r²SCAN": 4.03, "PBEsol": 4.88}, "axial_b_MHz": {"HSE06": 0.21, "DD-PBE0": 0.22, "r²SCAN": 0.2, "PBEsol": 0.25}, "principal_values_in_HSE06_MHz": [4.32, 3.83, 3.54], "axis_of_b_in_HSE06": "-0.14 0.83 0.54"}, {"nucleus": "¹⁷O", "count": 1, "place_Å": "-1.14 -1.45 0.98", "from_the_nearest_atom_with_the_most_spin_Å": 2.09, "neighbours": "1 Cr at 2.09 Å and 3 Hf at 2.13 to 2.24 Å", "spin_on_each_atom": {"HSE06": 0.007, "DD-PBE0": 0.008, "r²SCAN": 0.011, "PBEsol": 0.012}, "spin_in_its_sphere_in_HSE06": {"s": -0.001, "p": -0.007}, "isotropic_a_MHz": {"HSE06": 2.31, "DD-PBE0": 2.22, "r²SCAN": 0.78, "PBEsol": 2.22}, "core's_part_of_a_in_HSE06_MHz": -0.31, "axial_b_MHz": {"HSE06": 0.77, "DD-PBE0": 0.77, "r²SCAN": 0.67, "PBEsol": 0.91}, "principal_values_in_HSE06_MHz": [3.85, 1.63, 1.45], "axis_of_b_in_HSE06": "0.74 0.57 -0.37", "quadrupole_coupling_eQVzz/h_MHz": {"HSE06": -1.75, "DD-PBE0": -1.77, "r²SCAN": -1.81, "PBEsol": -1.9}, "η_in_HSE06": 0.3}], "agreement_between_methods": {"about": "Each is against HSE06. The overlap is 1 − Σ|s − s′|/Σ(|s| + |s′|) over all atoms, and is 1 where their spins are the same. The counts and the mean are over the shells above that have a principal value of 5 MHz or more in HSE06, and the mean is of the changes' sizes, in the principal value whose axis lies nearest to that of HSE06's largest. DD-PBE0 has nearly HSE06's share of exact exchange in this host, so their agreement is little test.", "DD-PBE0": {"overlap_of_the_atoms'_spins": 1.0, "shells_with_the_same_sign_of_a": "6 of 6", "same_strongest_shell": true, "mean_change_in_the_largest_principal_value_percent": 2}, "r²SCAN": {"overlap_of_the_atoms'_spins": 0.99, "shells_with_the_same_sign_of_a": "6 of 6", "same_strongest_shell": true, "mean_change_in_the_largest_principal_value_percent": 21}, "PBEsol": {"overlap_of_the_atoms'_spins": 0.97, "shells_with_the_same_sign_of_a": "6 of 6", "same_strongest_shell": true, "mean_change_in_the_largest_principal_value_percent": 10}}, "host_crystal": {"space_group": "P2_1/c", "primitive_cell_Å": ["5.1136 0.0000 -0.0068", "0.0000 5.1816 0.0000", "-0.8647 0.0000 5.2237"], "supercell_matrix": [[-1, 2, -1], [1, 2, 1], [2, -1, -1]], "nearest_image_Å": 12.4}, "run_times": ["a rough start in PBEsol or PBEsol+U, an HSE06 relaxation, and the couplings in HSE06 and then in the three other methods, in VASP (144 atoms): 8,037 s on 16 vCPUs (AMD EPYC)."]}